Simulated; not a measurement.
{"formula": "MnPd14Al", "space_group": "P4/mmm", "property": "Bader charges", "method": {"name": "r²SCAN, with Bader's analysis of the density", "program": "our DFT code", "known_error": "In our tests on over 100 crystals, our DFT code's and VASP's mean charges of an element differed by 0.01 e in the median, and by about 0.3 e at most, in perchlorates, where our DFT code's match a calculation with all the electrons."}, "notes": ["Sites are numbered by element in the order of the structure's list, and are given only where an element's atoms differ by 0.05 e or more.", "A Bader charge is not an oxidation state: in a salt it's usually smaller, and in an alloy it also counts how the atoms share the space.", "Our own script averages the atoms' charges, and gives any maximum of the density on a bond between two like atoms of a non-metal or metalloid to those atoms.", "Electrons between the atoms, as in an electride, count as an atom's unless the density has a maximum there.", "The remaining notes are on the crystal's structure and ground state.", "r²SCAN can give a metal moments that are too large, or that the real one lacks, and can choose the wrong order."], "structure": {"cell": {"a": 5.523, "c": 7.762}, "sites": [["Mn", "1a", 0, 0, 0], ["Pd", "1b", 0, 0, 0.5], ["Pd", "1d", 0.5, 0.5, 0.5], ["Pd", "2e", 0, 0.5, 0.5], ["Pd", "2f", 0, 0.5, 0], ["Pd", "8r", 0.2516, 0.2516, 0.2438], ["Al", "1c", 0.5, 0.5, 0]], "relaxed_in": "r²SCAN", "starting_structure": "a calculated one from the Alexandria database"}, "values": {"mean_charges_e": {"Mn": 0.99, "Pd": -0.2, "Al": 1.83}, "charges_of_unlike_sites_e": {"Pd1": -0.03, "Pd2": -0.02, "Pd3": -0.05, "Pd4": -0.35, "Pd5": -0.25}, "mean_basin_volumes_Å3": {"Mn": 10.6, "Pd": 15.7, "Al": 6.8}}, "ground_state": {"method": "r²SCAN", "program": "our DFT code", "energy_above_hull_meV_per_atom": 11, "magnetic_order": "antiferromagnetic"}, "run_times": {"this_property": ["Our DFT code, r²SCAN single point with Bader charges (32 atoms, 384 k-points, spin-polarised): 3.2 min on 16 vCPUs (Intel Xeon)."]}}